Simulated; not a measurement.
{"formula": "C21H12OS2", "space_group": "P2/c", "property": "band gap", "method": {"name": "HSE06, without phonons or spin–orbit coupling, but for the values that name the coupling", "program": "dft", "known_error": ""}, "notes": ["Coordinates of k are in the reciprocal axes of the conventional cell."], "values": {"band_gap_eV": 1.45, "gap_type": "indirect", "valence_top_at": "zone-boundary point k = (0.5, 0, 0)", "conduction_bottom_at": "zone-boundary point k = (0.5, 0.5, 0)", "least_direct_gap_eV": 1.52, "least_direct_gap_at": "zone-boundary point k = (0.5, 0.5, 0)", "band_gap_with_spin_orbit_eV": 1.45}, "structure": {"cell": {"a": 16.841, "b": 6.348, "c": 6.853, "beta": 91.31}, "sites": [["C", "2e", 0, 0.1642, 0.25], ["C", "4g", 0.0419, 0.1861, 0.727], ["C", "4g", 0.068, 0.0216, 0.2136], ["C", "4g", 0.1486, 0.0421, 0.172], ["C", "4g", 0.1845, 0.1523, 0.6502], ["C", "4g", 0.2661, 0.1998, 0.6012], ["C", "4g", 0.2865, 0.3917, 0.5134], ["C", "4g", 0.3267, 0.0531, 0.6404], ["C", "4g", 0.3646, 0.436, 0.4673], ["C", "4g", 0.4045, 0.0978, 0.5935], ["C", "4g", 0.4241, 0.2889, 0.507], ["H", "4g", 0.1791, 0.1905, 0.1538], ["H", "4g", 0.2405, 0.506, 0.4775], ["H", "4g", 0.3129, 0.0951, 0.2106], ["H", "4g", 0.3785, 0.4151, 0.8983], ["H", "4g", 0.4504, -0.0175, 0.6261], ["H", "4g", 0.4851, 0.323, 0.4709], ["O", "2e", 0, 0.3561, 0.25], ["S", "4g", 0.1173, 0.3568, 0.6861]], "relaxed_in": "r²SCAN+rVV10", "starting_structure": "a measured one from the Crystallography Open Database"}, "ground_state": {"method": "r²SCAN+rVV10", "program": "dft", "energy_above_hull_meV_per_atom": 214, "band_gap_eV": 0.86, "magnetic_order": "none"}, "notes_on_the_results": {"notes": ["Spin–orbit coupling doesn't change the gap in r²SCAN on this structure, and so is taken not to change HSE06's.", "The remaining notes are on the crystal's structure and ground state.", "Its volume ends 7% smaller than in the measured structure from which it began. The calculation leaves out thermal and zero-point expansion."]}, "run_times": {"this_property": ["HSE06 single point with band energies (72 atoms, 18 k-points, bands at 6 k-points): 79 s on 32 vCPUs (Intel Xeon).", "r²SCAN single point, 2 runs (72 atoms): 9 s (18 k-points) and 44 s (60 k-points) on 16 vCPUs.", "r²SCAN single point with band energies, 3 runs (72 atoms, 32 k-points): from 16 s (bands at 17 k-points) to 65 s (bands at 89 k-points) on 16 vCPUs, summing to 2.0 min.", "r²SCAN+SOC single point with band energies (72 atoms, 24 k-points, with a search for the band edges over many further k-points): 31 s on 16 vCPUs (AMD EPYC).", "Together these used 97 vCPU-minutes.", "Of these, the runs added for a study of the band edges with spin–orbit coupling (methods run: r²SCAN, r²SCAN+SOC) used 54 vCPU-minutes.", "A calculation may also rest on runs that weren't added for it."]}}